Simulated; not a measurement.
{"material": "amorphous Hf₃₇La₃₇Ti₂₆ oxide", "family": "amorphous high-κ oxides", "design": {"base": "Hf", "second": "Ti", "second_percent": 26, "third": "La", "third_percent": 37, "fourth": null, "fourth_percent": 0, "nitrogen": 0}, "nominal_atomic_percent": {"Hf": 13.14, "La": 13.14, "O": 64.48, "Ti": 9.24}, "method": "The learned potential PET-MAD-S 1.6 cooled 6 melts of about 99 atoms (starting temperature 4300 to 4500 K) at 94 to 98 K/ps, with its pressure corrected to DFT's, to 45% of their starting temperature, and then to 300 K in a few ps. r²SCAN+rVV10 then relaxed each glass's atoms and volume at 0 K. Springs kept the hot anions from pairing. So fast a quench leaves more disorder than a real glass has, and the composition may really crystallise or unmix. VASP then calculated the cells in r²SCAN+rVV10 at one k-point, without spin. A cell counts as relaxed if no force is over 0.15 eV/Å. A learned potential proposes how the ions follow a strain or a field, and directions in which it slides are pinned. That can leave one cell's modulus a fifth too high. The moduli are Voigt's averages, an upper bound. Neighbours are counted within 1.32 times the cation's usual distance to its three nearest anions, and their means are over the cations. The mean bond length averages each kind of bond's median. The formation energy is from the elements' crystals and molecules, whose runs had their own cutoff and k-meshes, with no correction. The electrons' responses are plain r²SCAN's. The spectrum is of independent electrons on a finer mesh, with the empty bands raised by HSE06's shift. Tauc's line is fitted where α is 30,000 to 200,000 per cm, and no gap is given where it ends well below the cells' lowest transitions. The index is at 633 nm, from ε∞ in a finite field, with that spectrum's dispersion.", "check_against_measurements": {"summary": "Against measurements on dense films and bulk glasses of oxides and oxynitrides, this method's mean error, and its root-mean-square error in a change, were: density 1% low and 5% (45 cases); Young's modulus 18% low and 21% (29 cases); index 1% high and 3% (34 cases); dielectric constant κ 3% low and 37% (76 cases); Tauc gap 13% low and 23% (31 cases, and 1 with no value). Over amorphous materials of all sorts, they were 1% high and 2% for 50 bond lengths, and 1% high and 13% for 53 coordination numbers. No formation energy or thermal conductivity was compared.", "properties": {"density": {"bar": "met", "least_change_taken_as_resolved": "12%"}, "Young's modulus": {"bar": "missed, with an error in a change of 21% (23% among films), against a bar of 11% and 64% for predicting no change", "least_change_taken_as_resolved": "26%"}, "refractive index": {"bar": "missed, with an error in a change of 4.1% among films, against a bar of 3.5% and 19% for predicting no change", "least_change_taken_as_resolved": "7%"}, "dielectric constant κ": {"bar": "missed, with an error in a change of 37% (45% among films), against a bar of 15% and 90% for predicting no change", "least_change_taken_as_resolved": "57%"}, "Tauc gap": {"bar": "missed, with an error in a change of 23%, against a bar of 9% and 39% for predicting no change", "least_change_taken_as_resolved": "26%"}, "mean bond length": {"bar": "missed, with an error in a change of 2.7% among films, against a bar of 2% and 22% for predicting no change", "least_change_taken_as_resolved": "4%"}, "mean coordination number": {"bar": "missed, with an error in a change of 13% (15% among films), against a bar of 10% and 69% for predicting no change", "least_change_taken_as_resolved": "17%"}}}, "known_limit": "In the comparison with measurements, five of nine films with much La or Zr had a calculated κ of 1.6 to 1.8 times the measured one, though two of LaLuO₃ had a third too little. So a rise in κ that comes from adding either may not be real.", "density_g_per_cm3": {"mean": 6.837, "standard_error": 0.056, "cells": 6}, "youngs_modulus_gpa": {"mean": 109.423, "standard_error": 4.432, "cells": 6}, "refractive_index": {"mean": 2.115, "standard_error": 0.013, "cells": 4}, "static_dielectric_constant": {"mean": 22.389, "standard_error": 1.446, "cells": 4}, "tauc_gap_ev": {"mean": 4.576, "standard_error": 0.108, "cells": 4}, "mean_coordination": {"mean": 6.507, "standard_error": 0.041, "cells": 6}, "mean_bond_length_angstrom": {"mean": 2.247, "standard_error": 0.006, "cells": 6}, "formation_energy_ev_per_atom": {"mean": -3.668, "standard_error": 0.01, "cells": 6}, "reuss_lower_bound_on_youngs_modulus_gpa": 93.589, "neighbours": {"Hf": {"O": {"number": 6.167, "median_distance_angstrom": 2.095}}, "La": {"O": {"number": 7.731, "median_distance_angstrom": 2.525}}, "O": {"Hf": {"number": 1.256, "median_distance_angstrom": 2.095}, "La": {"number": 1.574, "median_distance_angstrom": 2.525}, "Ti": {"number": 0.755, "median_distance_angstrom": 1.92}}, "Ti": {"O": {"number": 5.255, "median_distance_angstrom": 1.92}}}, "spectrum": {"note": "Near and below the gap it includes the defect states that so fast a quench leaves.", "photon_energy_ev": [3.6, 4.1, 4.6, 5.1, 5.6, 6.1, 6.6, 7.1, 7.6], "epsilon_2": [0.0, 0.0, 0.057, 0.484, 1.612, 2.524, 3.234, 4.135, 4.696]}, "notes_on_the_results": {"remarks": ["HSE06's highest filled and lowest empty levels at Γ, which may be a defect's, lie 4.50, 4.90, 4.55, 4.23 eV apart in the cells. It puts the six levels on each side of the gap 1.21 eV further apart, on average, than r²SCAN does.", "Tauc's line is fitted to the cells' mean r²SCAN spectrum of independent electrons, raised by that much, where α is 30,000 to 200,000 cm⁻¹. α first reaches 10,000 cm⁻¹ at 4.75 eV and 100,000 cm⁻¹ at 5.40 eV.", "The cells' own indices are 2.095, 2.091, 2.134, 2.140, and those cells' mean density is 6.782 g/cm³."]}, "run_times": ["melt and quench on the learned potential PET-MAD-S 1.6 (with VASP's single points, to correct its pressure), 6 runs (96 to 101 atoms): 7,061 to 16,540 s each on 4 vCPUs (AMD EPYC).", "r²SCAN+rVV10 relaxation in VASP, 6 runs (96 to 101 atoms): 492 to 1,978 s each on 16 vCPUs (AMD EPYC, Intel Xeon).", "r²SCAN response to a field in VASP, 4 runs (96 to 101 atoms): 2,241 to 3,707 s each on 16 vCPUs (AMD EPYC).", "r²SCAN+rVV10 force constants in VASP, 4 runs (96 to 101 atoms): 1,373 to 2,384 s each on 16 vCPUs (AMD EPYC, Intel Xeon).", "r²SCAN+rVV10 elastic constants in VASP, 6 runs (96 to 101 atoms): 1,889 to 9,159 s each on 16 vCPUs (AMD EPYC).", "HSE06 levels in VASP, 4 runs (96 to 101 atoms): 380 to 582 s each on 16 vCPUs (AMD EPYC).", "r²SCAN optical spectrum in VASP, 4 runs (96 to 101 atoms): 851 to 1,407 s each on 16 vCPUs (AMD EPYC, Intel Xeon)."]}